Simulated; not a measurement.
{"formula": "MgZnSi2O6", "space_group": "C2/c", "property": "refractive index and optical absorption", "method": {"name": "r²SCAN by independent particles, moved to HSE06's gap, without excitons, local fields, phonons or spin–orbit coupling", "program": "dft", "known_error": "In our tests on 54 crystals with direct gaps over 1.2 eV, it missed the refractive index measured below the gap by 3% on average, while Abbe numbers were about a quarter too high, and absorption near the edge was often only half the measured."}, "notes": ["The onsets share the error of HSE06's gap. In our tests on 19 crystals other than halides to which it gave over 6 eV, HSE06 missed the measured gap, mostly an edge of absorption, by 0.65 eV on average, and was usually too narrow.", "The remaining notes are on the crystal's structure and ground state.", "The gap in r²SCAN is typically 20 to 30% too narrow, by our tests."], "values": {"refractive_index_at_long_wavelengths": 1.65, "electronic_permittivity": 2.73, "refractive_index_at_589_nm": 1.66, "refractive_index_at_589_nm_by_polarisation": {"at 12° from a": 1.65, "along b": 1.66, "at 33° from c": 1.69}, "birefringence_at_long_wavelengths": 0.035, "birefringence_at_589_nm": 0.037, "abbe_number": 73, "onset_of_direct_absorption_at_1_per_μm_eV": 6.48, "onset_above_band_gap_eV": 0.48, "onset_of_direct_absorption_at_10_per_μm_eV": 7.58, "direct_absorption_at_589_nm_per_μm": 0, "efficiency_of_an_ideal_solar_cell_0.5_μm_thick_by_direct_absorption_percent": 0.0}, "structure": {"cell": {"a": 9.684, "b": 9.083, "c": 5.282, "beta": 110.6}, "sites": [["Mg", "4e", 0, 0.1005, 0.25], ["Zn", "4e", 0, 0.7614, 0.25], ["Si", "8f", 0.1971, 0.4144, 0.2306], ["O", "8f", 0.12, 0.2574, 0.1273], ["O", "8f", 0.1232, 0.0832, 0.65], ["O", "8f", 0.1425, 0.4733, 0.472]], "relaxed_in": "r²SCAN", "starting_structure": "a calculated one from the Alexandria database"}, "ground_state": {"method": "r²SCAN", "program": "dft", "energy_above_hull_meV_per_atom": 5, "magnetic_order": "none"}, "notes_on_the_results": {"notes": ["Every transition is moved up by 1.31 eV, which makes the least direct gap 6.21 eV, as in HSE06. The band gap in HSE06 is 6.01 eV, and without phonons nothing is absorbed between the two.", "The transition across r²SCAN's least direct gap, at Γ, is weak: its Kane energy 2|p|²/m is 0.13 eV, as a mean over polarisations. The first transition at that point whose mean Kane energy is 1 eV or more lies 0.45 eV higher.", "Some polarisation reaches 1 per μm at 6.39 eV, and at 6.66 eV all of them do, a spread of 0.27 eV. The first polarisation lies at 26° from c and the last along b, 90° apart.", "Up to 13 eV, the mean ε₂, smoothed, has peaks of 1.2 at 9.0 eV and 3.3 at 12.2 eV."]}, "run_times": {"this_property": ["HSE06 single point with band energies (20 atoms, 24 k-points, bands at 4 k-points): 25 s on 16 vCPUs (AMD EPYC).", "r²SCAN single point with independent-particle optics, 2 runs (20 atoms, 75 k-points): 18 s (1 k-point for the optics, 35 empty bands) and 6.9 min (52 empty bands) on 4 vCPUs (AMD EPYC).", "Together these used 36 vCPU-minutes."]}}